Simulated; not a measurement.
{"title": "The residual resistivity of Mo (bcc) with Hf on sites of Mo, 12.0 for each 100 of all its sites", "composition, at.%": {"Mo": 88.0, "Hf": 12.0}, "the perfect crystal": "Mo (bcc), Im-3m (229)", "series": ["The residual resistivity of Mo (bcc) with Hf on sites of Mo", "The residual resistivity of Mo (bcc) with defects, about 12 for each 100 of all the crystal's sites", "The residual resistivity of metals with Hf on sites of the host, about 12 for each 100 of all the crystal's sites"], "method": "The Kubo–Greenwood formula, summed by our own script on the levels and velocities of plane-wave PAW DFT in VASP 6.6.1, in r²SCAN, PBEsol and LDA, all on structures that PBEsol relaxed at 400 eV on 2×2×2 k-points. Each method has one self-consistent run on each cell, on 8 other inequivalent k-points, at 400 eV, with a Gaussian smearing of 0.1 eV and the PBE PAW datasets Mo and Hf_pv. The runs have no spin, and no moments were tried. A periodic cell conducts perfectly by itself, so each one's conductivity, as a mean over directions, was summed with an added scattering rate η of 0.1 to 0.5 eV (a Lorentzian's half width), and fitted to 1/(ρ + aη) + cη. The result is the cells' mean ρ, and the extrapolation is our own. The atoms are at rest, so it leaves out phonons, as well as grain boundaries, surfaces, spin–orbit coupling and localisation beyond the cell.", "structures found by": "Three supercells of different shapes each had 200 Mo sites. In each, 24 random Mo atoms were replaced by Hf. Each cell was shaken and relaxed on the learned potential PET-MAD, and PBEsol then relaxed its atoms and its cell. The disorder is frozen in, and wasn't annealed. We didn't calculate whether the crystal would hold so much, or would hold it in this form, so a real film may instead have other defects, clusters or a second phase.", "our tests": "We compared about 680 of our results with about 3 defects for each 100 sites, in PBEsol, with the dilute limit by another method and program, which they needn't match exactly. In hosts with ample carriers, about 530 defects with no spin gave a median of 0.99 times that limit, with four fifths between 0.78 and 1.22 times, and all between 0.3 and 2.5. Another 70 weak scatterers, whose limit is under 5 µΩ·cm, gave 0.8 to 2.3 times, and 34 that were run with spin 0.2 to 1.9. In semimetals and other hosts with few carriers, 46 gave 0.1 to 3.3 times. That leaves out the cases that we call unresolved and ten whose guests lay in another place, and no larger amount was compared. The functionals share these errors, so their spread is no bound on them.", "lab check": "This method narrowly passed its lab check on crystals. r²SCAN (or PBEsol, for three with moments) was off by a factor of 1.32 on average, where our limit for passing is 1.35, against the measured residual resistivities of 21 crystals with 2 to 26% of vacancies or solutes. It gave 0.6 to 1.3 times the measured value, but 3.5 times for one nitride whose perfect crystal is unstable. It put in the right order all ten pairs that differ only in amount, and whose measured values differ by over 20%. None had interstitials or exchanged atoms, and none was of NiAl, TiN, Ru, Mo, Rh or Ir.", "results": {"r²SCAN": {"the residual resistivity, in µΩ·cm": 11.8, "the same from each cell alone, µΩ·cm": [10.9, 12.5, 12.1], "the same from η of 0.2 to 0.6 eV, µΩ·cm": 13.9, "the same for the perfect crystal, which should give zero, µΩ·cm": 0.1, "states at the Fermi level, per eV and atom": 0.49, "the perfect crystal's states there": 0.52}, "PBEsol": {"the residual resistivity, in µΩ·cm": 11.3, "the same from each cell alone, µΩ·cm": [10.5, 11.5, 12.0], "the same from η of 0.2 to 0.6 eV, µΩ·cm": 13.2, "the same for the perfect crystal, which should give zero, µΩ·cm": 0.1, "states at the Fermi level, per eV and atom": 0.53, "the perfect crystal's states there": 0.57}, "LDA": {"the residual resistivity, in µΩ·cm": 11.0, "the same from each cell alone, µΩ·cm": [10.4, 11.1, 11.5], "the same from η of 0.2 to 0.6 eV, µΩ·cm": 12.8, "the same for the perfect crystal, which should give zero, µΩ·cm": 0.1, "states at the Fermi level, per eV and atom": 0.53, "the perfect crystal's states there": 0.57}}, "the methods' range, as % of their mean": 7, "the resistivity over the number of defects for each 100 of all the sites, µΩ·cm": {"r²SCAN": 0.98, "PBEsol": 0.94, "LDA": 0.92}, "each element's rough share of the states at the Fermi level within the atoms' spheres, in r²SCAN, %": {"Mo": 90, "Hf": 10}, "the relaxed cells, in PBEsol": {"density, g/cm³": 11.2, "the perfect crystal's density, g/cm³": 10.5, "swelling over the perfect crystal with as many sites, % by volume (unsure by 0.5 points or more)": 3.2, "the largest principal strain of any cell against the perfect crystal, at equal volumes, % (unsure by up to 2 points)": 0.1, "rms move of the atoms from their sites, Å": 0.05, "shortest and typical distance from an atom of the first element to the nearest of the second, Å": {"Hf–Hf": [2.79, 2.99], "Hf–Mo": [2.69, 2.73], "Mo–Mo": [2.6, 2.67]}}, "the first cell": {"vectors, Å": [[-3.161, -6.31, -12.613], [3.157, -12.617, 6.306], [-14.202, -1.579, 4.725]], "atoms, Å": [["Mo", -9.45, -18.93, -3.13], ["Mo", -7.77, -17.38, -4.7], ["Mo", -6.33, -15.79, -6.28], ["Mo", -6.3, -18.92, -3.16], ["Mo", -4.69, -17.35, -4.72], ["Mo", -3.18, -15.83, -6.24], ["Mo", -1.58, -17.37, -4.7], ["Mo", -14.21, -14.19, -4.71], ["Mo", -14.24, -17.33, -1.54], ["Mo", -12.6, -15.79, -3.17], ["Mo", -11.06, -14.15, -4.7], ["Mo", -9.47, -12.61, -6.3], ["Mo", -7.83, -11.02, -7.88], ["Mo", -6.32, -9.44, -9.44], ["Mo", -4.75, -7.89, -11.04], ["Mo", -10.99, -17.32, -1.52], ["Mo", -7.83, -14.14, -4.71], ["Mo", -6.34, -12.58, -6.27], ["Mo", -4.74, -11.02, -7.87], ["Mo", -3.21, -9.49, -9.48], ["Mo", -7.83, -17.35, -1.54], ["Mo", -6.29, -15.77, -3.14], ["Mo", -4.74, -14.2, -4.72], ["Mo", -3.17, -12.57, -6.25], ["Mo", -1.6, -11.01, -7.91], ["Mo", -4.72, -17.34, -1.58], ["Mo", -3.17, -15.78, -3.13], ["Mo", -1.63, -14.26, -4.72], ["Mo", -0.04, -15.77, -3.1], ["Mo", -15.78, -9.48, -6.33], ["Mo", -14.14, -7.93, -7.89], ["Mo", -14.22, -11.03, -4.76], ["Mo", -12.61, -9.45, -6.32], ["Mo", -11.05, -7.82, -7.9], ["Mo", -12.59, -12.59, -3.2], ["Mo", -11.04, -11.02, -4.67], ["Mo", -7.86, -7.84, -7.9], ["Mo", -6.34, -6.3, -9.45], ["Mo", -12.56, -15.82, 0.02], ["Mo", -11.04, -14.16, -1.54], ["Mo", -9.45, -12.6, -3.12], ["Mo", -7.86, -11.05, -4.7], ["Mo", -6.32, -9.45, -6.3], ["Mo", -4.75, -7.88, -7.9], ["Mo", -3.24, -6.32, -9.45], ["Mo", -11.03, -17.32, 1.62], ["Mo", -9.44, -15.77, 0.01], ["Mo", -7.85, -14.16, -1.55], ["Mo", -6.32, -12.61, -3.15], ["Mo", -4.74, -11.05, -4.73], ["Mo", -3.21, -9.48, -6.29], ["Mo", -7.92, -17.37, 1.56], ["Mo", -6.29, -15.76, -0.01], ["Mo", -4.74, -14.2, -1.6], ["Mo", -3.19, -12.62, -3.13], ["Mo", -1.65, -11.0, -4.72], ["Mo", -3.16, -15.79, -0.01], ["Mo", -1.64, -14.27, -1.57], ["Mo", -0.02, -15.77, 0.01], ["Mo", -14.15, -7.87, -4.74], ["Mo", -12.61, -6.3, -6.3], ["Mo", -14.21, -11.07, -1.59], ["Mo", -12.6, -9.47, -3.19], ["Mo", -11.05, -7.85, -4.73], ["Mo", -9.48, -6.29, -6.31], ["Mo", -12.55, -12.58, -0.03], ["Mo", -11.0, -11.06, -1.6], ["Mo", -9.46, -9.46, -3.16], ["Mo", -7.87, -7.87, -4.7], ["Mo", -6.34, -6.3, -6.32], ["Mo", -4.76, -4.75, -7.88], ["Mo", -12.57, -15.83, 3.18], ["Mo", -11.03, -14.22, 1.57], ["Mo", -9.44, -12.62, 0.01], ["Mo", -7.88, -11.04, -1.58], ["Mo", -6.32, -9.47, -3.15], ["Mo", -4.78, -7.92, -4.77], ["Mo", -3.21, -6.29, -6.28], ["Mo", -9.46, -15.77, 3.15], ["Mo", -7.92, -14.17, 1.55], ["Mo", -6.33, -12.61, -0.03], ["Mo", -4.76, -11.07, -1.59], ["Mo", -3.19, -9.48, -3.16], ["Mo", -1.59, -7.92, -4.74], ["Mo", -4.75, -14.2, 1.51], ["Mo", -3.19, -12.63, 0.0], ["Mo", -1.66, -11.01, -1.58], ["Mo", -0.06, -9.51, -3.14], ["Mo", -1.58, -14.25, 1.58], ["Mo", 1.62, -14.21, 1.61], ["Mo", -15.82, -6.29, -3.19], ["Mo", -12.59, -6.27, -3.18], ["Mo", -11.0, -7.87, -1.64], ["Mo", -9.46, -6.32, -3.16], ["Mo", -7.88, -4.76, -4.76], ["Mo", -12.6, -12.61, 3.12], ["Mo", -10.97, -11.11, 1.57], ["Mo", -9.43, -9.47, -0.03], ["Mo", -7.9, -7.9, -1.59], ["Mo", -6.34, -6.32, -3.17], ["Mo", -4.77, -4.73, -4.77], ["Mo", -11.06, -14.21, 4.71], ["Mo", -9.42, -12.65, 3.12], ["Mo", -7.87, -11.06, 1.54], ["Mo", -6.31, -9.48, -0.01], ["Mo", -4.81, -7.95, -1.59], ["Mo", -1.6, -4.67, -4.74], ["Mo", -9.46, -15.78, 6.29], ["Mo", -7.94, -14.22, 4.72], ["Mo", -6.3, -12.62, 3.13], ["Mo", -4.76, -11.03, 1.52], ["Mo", -3.18, -9.48, -0.02], ["Mo", -1.55, -7.93, -1.57], ["Mo", -4.7, -14.25, 4.76], ["Mo", -1.59, -11.0, 1.57], ["Mo", -0.04, -9.48, 0.03], ["Mo", -1.54, -14.21, 4.77], ["Mo", -0.02, -12.61, 3.14], ["Mo", 1.58, -11.05, 1.63], ["Mo", -14.22, -4.71, -1.57], ["Mo", -14.27, -7.83, 1.57], ["Mo", -12.59, -6.26, 0.01], ["Mo", -11.07, -4.76, -1.57], ["Mo", -11.01, -7.85, 1.52], ["Mo", -9.47, -6.31, -0.02], ["Mo", -7.89, -4.79, -1.58], ["Mo", -6.32, -3.16, -3.15], ["Mo", -9.43, -9.46, 3.11], ["Mo", -7.88, -7.95, 1.5], ["Mo", -6.34, -6.31, -0.03], ["Mo", -4.8, -4.69, -1.59], ["Mo", -3.18, -3.18, -3.18], ["Mo", -11.05, -14.21, 7.83], ["Mo", -9.44, -12.66, 6.33], ["Mo", -7.93, -11.07, 4.65], ["Mo", -6.3, -9.46, 3.14], ["Mo", -4.74, -7.94, 1.57], ["Mo", -1.54, -4.68, -1.57], ["Mo", -7.88, -14.26, 7.89], ["Mo", -4.71, -11.02, 4.69], ["Mo", -3.18, -9.5, 3.12], ["Mo", -1.56, -7.9, 1.6], ["Mo", -0.05, -6.29, 0.01], ["Mo", -3.15, -12.63, 6.31], ["Mo", -1.55, -11.02, 4.76], ["Mo", -0.03, -9.51, 3.11], ["Mo", -0.04, -12.61, 6.34], ["Mo", 1.59, -11.05, 4.76], ["Mo", -14.18, -4.74, 1.55], ["Mo", -12.61, -6.29, 3.15], ["Mo", -11.08, -4.7, 1.54], ["Mo", -9.47, -3.16, 0.0], ["Mo", -12.64, -9.43, 6.31], ["Mo", -11.09, -7.91, 4.75], ["Mo", -7.9, -4.68, 1.49], ["Mo", -6.32, -3.16, 0.0], ["Mo", -11.08, -11.06, 7.83], ["Mo", -9.44, -9.45, 6.31], ["Mo", -7.88, -7.94, 4.71], ["Mo", -4.73, -4.67, 1.57], ["Mo", -3.2, -3.16, 0.03], ["Mo", -7.94, -11.05, 7.89], ["Mo", -4.67, -7.87, 4.74], ["Mo", -3.19, -6.28, 3.14], ["Mo", -1.55, -4.71, 1.61], ["Mo", 0.0, -3.19, 0.03], ["Mo", -0.02, -6.26, 3.1], ["Mo", -12.62, -3.16, 3.14], ["Mo", -12.64, -6.3, 6.29], ["Mo", -11.12, -4.68, 4.7], ["Mo", -9.46, -3.14, 3.15], ["Mo", -7.85, -1.6, 1.61], ["Mo", -7.89, -4.64, 4.72], ["Mo", -6.31, -3.13, 3.14], ["Mo", -4.73, -1.56, 1.59], ["Mo", -0.03, -0.05, 0.03], ["Hf", -1.62, -14.22, -7.91], ["Hf", -12.65, -12.6, -6.32], ["Hf", -12.63, -18.94, 0.0], ["Hf", -9.45, -15.76, -3.14], ["Hf", -14.18, -14.17, -1.54], ["Hf", -9.45, -9.44, -6.31], ["Hf", -1.62, -7.9, -7.92], ["Hf", -0.01, -12.64, -3.15], ["Hf", -6.32, -15.79, 3.15], ["Hf", -0.01, -12.63, -0.01], ["Hf", -14.2, -7.81, -1.59], ["Hf", -12.58, -9.47, 0.01], ["Hf", -3.19, -6.33, -3.15], ["Hf", -3.15, -12.63, 3.16], ["Hf", -12.65, -9.43, 3.11], ["Hf", -11.02, -11.08, 4.74], ["Hf", -3.18, -6.31, 0.0], ["Hf", -6.3, -12.63, 6.3], ["Hf", -9.47, -6.3, 3.14], ["Hf", -6.32, -6.3, 3.14], ["Hf", -1.58, -1.58, -1.57], ["Hf", -9.46, -12.63, 9.47], ["Hf", -6.3, -9.47, 6.31], ["Hf", -1.58, -7.88, 4.74]]}, "run_times": ["relaxations with the learned potential PET-MAD, and not DFT, 4 runs (200 atoms): 19 to 41 s each on 4 vCPUs (AMD EPYC).", "PBEsol relaxation, in VASP, 8 runs (200 atoms): 432 to 2,692 s each on 32 vCPUs (AMD EPYC).", "r²SCAN single point with optical matrix elements, in VASP, 6 runs (200 atoms): 2,181 to 6,025 s each on 32 vCPUs (AMD EPYC).", "PBEsol single point with optical matrix elements, in VASP, 6 runs (200 atoms): 1,168 to 2,546 s each on 32 vCPUs (AMD EPYC, Intel Xeon).", "LDA single point with optical matrix elements, in VASP, 6 runs (200 atoms): 1,130 to 3,570 s each on 32 vCPUs (AMD EPYC, Intel Xeon)."]}